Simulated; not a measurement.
{"formula": "ZnSe", "space_group": "R3m", "property": "band gap under pressure", "method": {"name": "r²SCAN, from cells of slightly less and more volume with the shape and atoms relaxed, at 0 K", "program": "dft", "known_error": "In our tests of r²SCAN on nine mostly stiff crystals without moments, the gap's dE/d ln V was on average 1.0 eV from the measured one and its dE/dP 7 meV per GPa, though a soft crystal's error per GPa can be many times that."}, "notes": ["The remaining notes are on the crystal's structure and ground state.", "The gap in r²SCAN is typically 20 to 30% too narrow, by our tests."], "structure": {"cell": {"a": 4.004, "c": 58.965}, "sites": [["Zn", "3a", 0, 0, 0], ["Zn", "3a", 0, 0, 0.1112], ["Zn", "3a", 0, 0, 0.2224], ["Zn", "3a", 0, 0, 0.3889], ["Zn", "3a", 0, 0, 0.6112], ["Zn", "3a", 0, 0, 0.8334], ["Se", "3a", 0, 0, 0.0416], ["Se", "3a", 0, 0, 0.1528], ["Se", "3a", 0, 0, 0.264], ["Se", "3a", 0, 0, 0.4306], ["Se", "3a", 0, 0, 0.6528], ["Se", "3a", 0, 0, 0.8751]], "relaxed_in": "r²SCAN", "starting_structure": "a calculated one from the Alexandria database"}, "values": {"gap_slope_with_pressure_meV_per_GPa": 65.9, "gap_slope_with_log_volume_eV": -4.29, "least_direct_gap_slope_with_log_volume_eV": -4.29, "hydrostatic_bulk_modulus_GPa": 65.1}, "measured": ["Measured on ZnSe (F-43m): bulk modulus 62.4 GPa.", "Measured on ZnSe (zincblende, F-43m): bulk modulus 62 GPa (ultrasonic).", "Measured on ZnSe (F-43m): bulk modulus 64 GPa.", "Measured on ZnSe (zincblende, F-43m): pressure slope of the gap 70 meV/GPa (direct gap).", "Measured on ZnSe (F-43m): pressure slope of the gap 70 meV/GPa (direct gap E0)."], "ground_state": {"method": "r²SCAN", "program": "dft", "energy_above_hull_meV_per_atom": 0, "band_gap_eV": 1.88, "magnetic_order": "none"}, "notes_on_the_results": {"notes": ["With 2% less and more volume (steps of 0.02 in ln V), and the shape and atoms relaxed, the pressure changes by +1.36 and −1.25 GPa, which is a bulk modulus of 65.1 GPa. Each 1% of volume changes a by 0.34% and c by 0.32%.", "The r²SCAN gap changes by +86 meV when squeezed and by −85 meV when stretched, so dE/d ln V is −4.29 eV and dE/dP is 65.9 meV per GPa.", "The gap stays direct, so the least direct gap has nearly the same slope."]}, "run_times": {"this_property": ["r²SCAN relaxation in a fixed cell, 5 runs (12 atoms, 196 k-points): from 10 s (1 step) to 29 s (4 steps) on 16 vCPUs (AMD EPYC), summing to 87 s.", "r²SCAN single point with band energies, 3 runs (12 atoms, 49 k-points, bands at 19 k-points): 16 to 17 s each on 4 vCPUs (AMD EPYC), summing to 49 s.", "Together these used 26 vCPU-minutes."]}}